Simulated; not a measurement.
{"material": "amorphous SiO₂/largely crystalline HfO₂ with an oxide layer of Ca, at 3.6×10¹⁴ cations/cm²", "family": "thinner and thicker dipole layers between amorphous silica and largely crystalline hafnia", "design": {"dopant": "Ca", "codopant": null, "share": 50, "cations": 4}, "added_cations_1e14_per_cm2": {"Ca": 3.63}, "method": "Learned potentials made this structure. NEP89 quenched the two films, and PET-MAD relaxed them, and then, with every mass set to 25 u, melted the middle of the stack at 5000 K, held it at 3200 K for 4.5 ps, cooled it to 1400 K in 9 ps and then to 100 K, and relaxed it. r²SCAN at 500 eV (PAW, Γ point, dipole correction) then relaxed it for up to 12 steps, towards 0.12 eV/Å. Atoms tagged 0 stayed where the potentials put them, and those tagged 2 moved as one body. The undoped stacks' and crystalline oxides' values were calculated beforehand in the DFT code, with the same PAW files. A threshold shift is the vacuum step of a blank, which is the same stack with a layer of HfO₂, less this stack's. The blank's layer has as many cations as this one. What HSE06 adds to the blank is taken from a blank with eight. No cell was tested for whether bonds still join the silica to the hafnia.", "check_against_measurements": "At this dose the method failed its check. With La, Al and Y, mean shifts from the blank were 0.165 V off, where predicting no shift gives 0.166, though the three came out in the measured order. From the stack with no layer, which wasn't the check's zero, they were 0.05 V off. The measured values were interpolated or scaled from other doses, and the other elements and quantities are unchecked at this one. No measured shift was compared for Ca.", "limits": "There is no silicon channel, gate metal or fixed charge, and the layer was put at the interface by hand. The potentials have no explicit long-range electrostatics. PET-MAD's energies favour large dipoles more than r²SCAN's do, so it probably exaggerates differences between layers. The slab's free faces can set its gap. The melt's height is fixed by an assumed volume for each oxide, which the added thickness mostly repeats.", "note": "This is one small glass. Its step scatters from glass to glass by 0.6 to 1.2 V, depending on the layer, so only the mean of many is a prediction. A state's shares are as the DFT code divides it among the atoms, and another division would give other shares.", "zero_of_the_shifts": "The blank only adds HfO₂ to HfO₂, which should shift nothing, yet its vacuum step lies 0.21 ± 0.05 V from that of the stack with no layer, for an unknown cause. So the zero of these shifts is unsure by about that much, and those from the blank were mostly more negative than the measured ones.", "threshold_shift_of_all_cells_V": {"mean": -0.455, "standard_error": 0.08, "cells": 128, "mean_from_the_stack_with_no_layer": -0.241}, "r2SCAN": {"vacuum_step_hafnia_less_silica_eV": -1.335, "slab_gap_eV": 4.304, "highest_filled_state_shares": {"O": 0.94, "Si": 0.0, "Hf": 0.04, "Ca": 0.02}, "lowest_empty_state_shares": {"O": 0.4, "Si": 0.0, "Hf": 0.6, "Ca": 0.0}, "threshold_shift_V": -0.236, "largest_force_left_eV_per_angstrom": 0.093, "dopants": {"Ca": {"effective_coordination_number": 4.82, "oxygen_bond_angstrom": 2.306, "share_of_its_oxygens_on_Si": 0.41, "share_of_its_oxygens_on_Hf": 0.76}}, "Si_O_Si_bridges": 44, "oxygens_on_one_Si": 8, "O_O_bonds": 0}, "structure_from_the_learned_potentials": {"cell_angstrom": [10.5, 10.5, 27.0], "elements": "O O O O O Si Si O O O O O O O Si O O Si O O O Si Si Si Si O O Si O O O Si O Si O O O O O O O Si O O O Si O Si O O Si Si O O Si O Si O O Si Si O O O Si O Si O O Si O Si Hf Hf Hf Hf Hf O O O O Hf O O Hf O Hf Hf Hf O O O O Hf O Hf O O O O O O O O O O O O O O O Hf Hf O Hf O Hf O O O Hf O Hf O O O O Hf O Hf O Hf Hf Hf O O O O O O O O O Hf Ca O Ca Ca O Ca O O", "tags": "11101111001111100001111010001011000001101101100001000001001011000110000121212121212221212211122211122221221121121221221211112211111121221221221111111111", "positions_angstrom": [[4.875, 8.218, 13.149], [4.663, 1.196, 12.119], [2.355, 4.609, 9.73], [6.349, 4.383, 5.537], [6.884, 8.936, 9.123], [4.06, 7.662, 11.845], [1.713, 3.959, 11.067], [5.038, 6.519, 11.209], [3.03, 7.819, 5.889], [0.044, 4.913, 8.268], [10.498, 0.388, 9.632], [1.552, 7.328, 10.114], [7.776, 9.884, 11.574], [7.186, 4.856, 11.065], [5.619, 8.11, 14.617], [4.617, 9.996, 6.058], [5.6, 1.878, 5.543], [1.66, 4.864, 8.324], [2.139, 3.711, 7.292], [0.205, 7.718, 12.457], [7.531, 7.4, 11.193], [7.587, 3.34, 10.589], [2.493, 8.435, 9.284], [7.954, 4.515, 5.802], [6.509, 6.228, 10.611], [3.749, 8.804, 8.238], [10.024, 2.492, 7.223], [2.183, 3.877, 5.671], [6.305, 2.785, 9.811], [4.959, 3.397, 7.617], [1.453, 1.524, 16.28], [1.29, 6.829, 11.683], [3.728, 3.622, 5.241], [8.817, 10.15, 5.938], [9.662, 0.844, 5.206], [1.021, 2.878, 5.075], [1.15, 9.013, 8.236], [2.896, 3.177, 11.843], [6.452, 6.383, 9.008], [2.187, 6.271, 7.729], [0.96, 5.218, 11.772], [3.492, 1.726, 11.238], [5.723, 0.973, 8.016], [9.357, 8.605, 9.746], [3.524, 8.683, 10.658], [6.803, 7.678, 8.088], [1.872, 5.429, 5.262], [10.202, 9.527, 8.72], [5.679, 7.827, 6.919], [2.14, 0.728, 11.21], [5.149, 3.364, 5.989], [10.038, 2.383, 5.595], [9.385, 9.998, 7.439], [8.171, 4.303, 7.417], [5.798, 0.552, 6.434], [3.851, 1.968, 9.65], [9.48, 3.697, 8.165], [8.848, 3.365, 5.055], [10.298, 0.882, 12.258], [4.233, 8.568, 6.724], [7.884, 8.813, 10.398], [8.868, 3.3, 9.593], [7.244, 10.468, 6.054], [8.555, 5.945, 5.285], [9.135, 7.288, 6.004], [0.659, 2.808, 10.613], [5.182, 2.29, 8.79], [8.223, 7.359, 7.363], [0.26, 7.228, 6.182], [1.817, 6.752, 6.217], [8.934, 8.699, 5.203], [0.6, 1.207, 10.885], [0.99, 1.361, 21.509], [5.408, 4.726, 17.737], [3.585, 3.112, 20.424], [10.431, 8.413, 17.783], [8.833, 6.611, 20.4], [3.894, 3.073, 18.341], [2.468, 4.86, 20.128], [9.164, 3.154, 18.241], [7.714, 4.862, 20.116], [2.591, 3.176, 16.787], [4.956, 3.116, 21.897], [7.398, 10.106, 21.934], [6.25, 1.36, 21.52], [1.058, 10.128, 17.924], [3.586, 6.613, 20.421], [8.324, 0.818, 12.876], [8.831, 10.111, 20.399], [2.142, 3.109, 21.945], [1.46, 4.845, 16.269], [3.909, 4.843, 16.436], [4.559, 7.892, 15.895], [6.25, 4.861, 21.517], [10.2, 3.111, 21.875], [0.994, 4.859, 21.51], [1.174, 3.153, 18.174], [9.08, 10.071, 18.245], [1.084, 6.619, 18.056], [4.995, 1.368, 19.938], [4.996, 8.362, 19.937], [7.399, 6.612, 21.931], [2.141, 6.612, 21.937], [3.853, 10.007, 18.158], [7.714, 8.361, 20.113], [10.242, 1.365, 19.919], [6.368, 2.866, 17.715], [9.136, 9.853, 14.127], [10.243, 8.365, 19.921], [7.949, 2.492, 11.884], [6.899, 7.092, 14.68], [6.252, 8.359, 21.515], [7.899, 6.436, 16.498], [7.398, 3.112, 21.933], [0.994, 8.362, 21.508], [3.796, 6.818, 18.257], [3.583, 10.114, 20.42], [4.954, 10.114, 21.892], [6.396, 6.752, 17.898], [2.14, 10.112, 21.941], [2.532, 10.302, 16.447], [9.073, 6.575, 18.266], [5.254, 1.292, 17.876], [6.377, 10.107, 17.389], [10.201, 6.612, 21.875], [4.954, 6.613, 21.897], [9.226, 1.248, 16.262], [5.233, 8.369, 17.857], [2.722, 6.998, 12.47], [2.55, 6.547, 16.692], [6.657, 4.89, 16.229], [10.437, 4.841, 17.796], [8.832, 3.112, 20.401], [10.432, 1.395, 17.826], [2.467, 1.364, 20.125], [10.243, 4.86, 19.922], [2.825, 10.195, 14.533], [2.47, 8.365, 20.127], [4.993, 4.866, 19.938], [6.318, 9.549, 14.804], [10.198, 10.117, 21.874], [7.714, 1.361, 20.122], [8.96, 8.295, 16.261], [8.07, 10.183, 15.918], [8.615, 7.83, 13.279], [7.329, 1.34, 14.544], [4.882, 0.74, 14.18], [0.996, 9.721, 13.417], [1.628, 8.327, 16.243], [7.983, 3.119, 16.089], [4.048, 1.482, 16.285], [9.282, 5.057, 16.134]]}, "structure_after_r2SCAN": {"cell_angstrom": [10.5, 10.5, 27.0], "elements": "O O O O O Si Si O O O O O O O Si O O Si O O O Si Si Si Si O O Si O O O Si O Si O O O O O O O Si O O O Si O Si O O Si Si O O Si O Si O O Si Si O O O Si O Si O O Si O Si Hf Hf Hf Hf Hf O O O O Hf O O Hf O Hf Hf Hf O O O O Hf O Hf O O O O O O O O O O O O O O O Hf Hf O Hf O Hf O O O Hf O Hf O O O O Hf O Hf O Hf Hf Hf O O O O O O O O O Hf Ca O Ca Ca O Ca O O", "tags": "11101111001111100001111010001011000001101101100001000001001011000110000121212121212221212211122211122221221121121221221211112211111121221221221111111111", "positions_angstrom": [[4.916, 8.22, 12.956], [4.68, 1.154, 11.996], [2.4, 4.639, 9.714], [6.349, 4.383, 5.537], [6.866, 8.951, 9.09], [4.039, 7.606, 11.732], [1.742, 3.947, 11.02], [5.005, 6.454, 11.108], [3.03, 7.819, 5.889], [0.044, 4.913, 8.268], [10.49, 0.404, 9.579], [1.533, 7.285, 10.063], [7.724, 9.972, 11.467], [7.222, 4.878, 11.048], [5.684, 7.863, 14.362], [4.617, 9.996, 6.058], [5.6, 1.878, 5.543], [1.66, 4.864, 8.324], [2.139, 3.711, 7.292], [0.233, 7.688, 12.384], [7.489, 7.441, 11.178], [7.59, 3.35, 10.595], [2.469, 8.409, 9.244], [7.954, 4.515, 5.802], [6.516, 6.229, 10.59], [3.749, 8.804, 8.238], [10.024, 2.492, 7.223], [2.183, 3.877, 5.671], [6.3, 2.792, 9.823], [4.959, 3.397, 7.617], [1.477, 1.326, 15.903], [1.294, 6.774, 11.625], [3.728, 3.622, 5.241], [8.817, 10.15, 5.938], [9.662, 0.844, 5.206], [1.021, 2.878, 5.075], [1.15, 9.013, 8.236], [2.883, 3.137, 11.823], [6.477, 6.374, 8.987], [2.187, 6.271, 7.729], [0.946, 5.171, 11.732], [3.487, 1.708, 11.174], [5.723, 0.973, 8.016], [9.347, 8.618, 9.75], [3.466, 8.666, 10.621], [6.803, 7.678, 8.088], [1.872, 5.429, 5.262], [10.202, 9.527, 8.72], [5.679, 7.827, 6.919], [2.136, 0.711, 11.136], [5.149, 3.364, 5.989], [10.038, 2.383, 5.595], [9.385, 9.998, 7.439], [8.171, 4.303, 7.417], [5.798, 0.552, 6.434], [3.825, 2.0, 9.596], [9.48, 3.697, 8.165], [8.848, 3.365, 5.055], [10.31, 0.964, 12.166], [4.233, 8.568, 6.724], [7.858, 8.835, 10.367], [8.866, 3.281, 9.589], [7.244, 10.468, 6.054], [8.555, 5.945, 5.285], [9.135, 7.288, 6.004], [0.715, 2.819, 10.464], [5.19, 2.295, 8.788], [8.223, 7.359, 7.363], [0.26, 7.228, 6.182], [1.817, 6.752, 6.217], [8.934, 8.699, 5.203], [0.616, 1.238, 10.796], [0.99, 1.174, 21.137], [5.37, 4.574, 17.397], [3.584, 2.924, 20.052], [10.475, 8.188, 17.401], [8.832, 6.424, 20.029], [3.876, 2.902, 17.957], [2.468, 4.672, 19.757], [9.186, 2.982, 17.889], [7.713, 4.675, 19.744], [2.614, 2.996, 16.37], [4.955, 2.928, 21.526], [7.397, 9.918, 21.562], [6.249, 1.172, 21.148], [1.045, 9.945, 17.59], [3.585, 6.426, 20.049], [8.353, 0.8, 12.792], [8.83, 9.924, 20.028], [2.141, 2.921, 21.573], [1.47, 4.67, 15.891], [3.921, 4.658, 16.04], [4.573, 7.682, 15.587], [6.249, 4.674, 21.146], [10.199, 2.923, 21.504], [0.994, 4.671, 21.139], [1.206, 2.978, 17.775], [9.052, 9.852, 17.801], [1.121, 6.417, 17.704], [4.994, 1.18, 19.567], [4.995, 8.174, 19.565], [7.398, 6.424, 21.56], [2.14, 6.424, 21.566], [3.855, 9.821, 17.817], [7.714, 8.173, 19.741], [10.241, 1.177, 19.547], [6.364, 2.713, 17.433], [9.228, 9.817, 13.94], [10.242, 8.178, 19.549], [7.946, 2.538, 11.916], [6.866, 6.756, 14.329], [6.251, 8.171, 21.144], [7.904, 6.221, 16.17], [7.397, 2.925, 21.562], [0.993, 8.175, 21.137], [3.827, 6.585, 17.892], [3.582, 9.927, 20.048], [4.953, 9.927, 21.52], [6.429, 6.6, 17.571], [2.139, 9.924, 21.57], [2.547, 10.114, 16.145], [9.104, 6.388, 17.901], [5.26, 1.144, 17.524], [6.378, 9.947, 17.126], [10.2, 6.425, 21.503], [4.954, 6.425, 21.525], [9.287, 1.14, 15.922], [5.261, 8.195, 17.523], [2.74, 6.904, 12.397], [2.573, 6.355, 16.319], [6.648, 4.7, 15.935], [10.457, 4.655, 17.421], [8.831, 2.925, 20.029], [10.489, 1.253, 17.458], [2.466, 1.176, 19.754], [10.242, 4.672, 19.551], [2.883, 9.949, 14.256], [2.469, 8.178, 19.756], [4.992, 4.678, 19.566], [6.516, 9.21, 14.631], [10.198, 9.93, 21.502], [7.713, 1.173, 19.751], [8.995, 8.048, 15.849], [8.137, 10.016, 15.767], [8.692, 7.761, 13.277], [7.235, 1.123, 14.429], [4.968, 0.37, 13.926], [1.005, 9.728, 13.173], [1.619, 8.143, 15.924], [7.956, 2.942, 15.787], [4.061, 1.289, 15.927], [9.286, 4.864, 15.778]]}, "run_times": ["melt and quench of 2 cells with the learned potential PET-MAD, 64 runs (152 atoms): 1,801 to 5,402 s each on 4 vCPUs (AMD EPYC, Intel Xeon).", "r²SCAN relaxation, 128 runs (152 atoms): 85 to 883 s each on 16 vCPUs (AMD EPYC, Intel Xeon).", "HSE06 single point, 4 runs (152 atoms): 352 to 643 s each on 16 vCPUs (AMD EPYC, Intel Xeon)."]}